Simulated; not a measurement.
{"formula": "MnPtO4", "space_group": "P2_1/c", "property": "altermagnetism and spin splitting", "method": {"name": "r²SCAN+U (U = 1.7 eV on Mn)", "program": "dft", "known_error": "Its classing of a given order agreed with a second analysis for all 137 antiferromagnets in our tests, and r²SCAN overstated the largest splitting by 40% in the one metal that we set against photoemission (Yang et al., arXiv:2405.12575)."}, "notes": ["In the calculated order, spins are opposed in all of the Mn–Mn pairs at 3.50 Å and in none at 4.55 Å. The real crystal's pattern can be another.", "The remaining notes are on the crystal's structure and ground state.", "In our tests on oxides, the gap in r²SCAN with a U missed measured ones by 0.5 eV on average, and was about as often too wide as too narrow.", "r²SCAN+U can choose the wrong magnetic order, or give one to a crystal that really has none."], "structure": {"cell": {"a": 5.301, "b": 4.554, "c": 5.313, "beta": 110.84}, "sites": [["Mn", "2a", 0, 0, 0], ["Pt", "2d", 0.5, 0, 0.5], ["O", "4e", 0.1307, 0.1807, 0.3439], ["O", "4e", 0.3518, 0.6549, 0.6247]], "relaxed_in": "r²SCAN+U (U = 1.7 eV on Mn)", "starting_structure": "a calculated one from the Alexandria database"}, "values": {"is_altermagnet": true, "largest_spin_moment_within_a_sphere_μB": 2.57, "wave_type": "d", "mean_splitting_in_the_top_1_eV_of_filled_states_eV": 0.07, "mean_splitting_in_the_bottom_1_eV_of_empty_states_eV": 0.1, "largest_splitting_in_those_filled_states_eV": 0.61, "is_clearly_below_other_sorts_of_order": true, "best_other_order_less_best_altermagnet_meV_per_magnetic_atom": 2.0}, "ground_state": {"method": "r²SCAN+U", "program": "dft", "energy_above_hull_meV_per_atom": 6, "magnetic_order": "antiferromagnetic"}, "notes_on_the_results": {"notes": ["It is an altermagnet, of d-wave type. No translation or inversion takes one spin's atoms to the other's, but a twofold screw rotation does. So the two spins' bands are split, with a sign that changes across two surfaces through Γ. Of the orders that were searched, the best that isn't an altermagnet lies 2.4 meV per Mn higher. That compares the best order of each sort on the structure and k-points of the search's rougher runs, and so leaves out what each gains by relaxing. An order that alternates from cell to cell is no altermagnet. For each of the 7 distinct ways to double the cell, the one that is most like this order was also run, with no atom moved from this order's own relaxed structure. The lowest of those, which alternates across the (100) planes, lies 2 meV per Mn higher. The energy that is given for the best other order counts the lowest of the doubled cells too.", "The splittings leave out spin–orbit coupling, and are between each band and the same band of the other spin at its k-point. A mean splitting is over a mesh of 1,009 k-points that is skewed to keep off the planes where symmetry allows no splitting. The largest splitting found in the top 1 eV of the filled states is 0.61 eV, between −1.28 and −0.67 eV from the valence top, at a point near k = (0.28, 0.19, −0.31). Bands are paired in order of energy, which understates a splitting where they cross. Here k is in the reciprocal axes of the conventional cell."]}, "run_times": {"this_property": ["r²SCAN+U single point with band energies (12 atoms, 288 k-points, bands at 504 k-points, spin-polarised): 35 s on 16 vCPUs (AMD EPYC).", "r²SCAN+U single point, 8 runs (spin-polarised): from 12 s (12 atoms, 192 k-points) to 28 s (24 atoms, 96 k-points) on 16 vCPUs (AMD EPYC), summing to 2.4 min.", "Together these used 47 vCPU-minutes."]}}